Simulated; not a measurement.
{"reaction": "BCl2(StBu) → BCl2 + StBu", "what": "Loss of StBu from (tert-butanethiolato)dichloroborane as a radical, in the gas", "ligands": {"StBu": "tert-butanethiolato"}, "about": "Each species is calculated as one uncharged molecule in vacuum, in its lowest form found, whatever its form in a real solid, liquid or vapour. Molecules are chosen to fill series, and some have never been made.", "series": ["Loss of StBu from MCl2(StBu) as a radical, in the gas", "Loss of X from BCl2X as a radical, in the gas"], "method": {"program": "The DFT code, in Gaussian basis sets, with all electrons and scalar relativity (X2C).", "structures": "Shapes, conformers and spins were searched with the learned potential OrbMol-v2. The lowest few of each spin were then relaxed in PBE0-D3(BJ), which also gave the harmonic vibrations. That used x2c-TZVPPall on C and H, and the energies' basis on other atoms.", "energies": "Single points on those structures, each with a search for lower electronic states, in x2c-TZVPPall (quadruple zeta from K on) with added diffuse functions, and with no counterpoise correction. Open shells are unrestricted, and so is a singlet where that lowers it. Each species has the spin that is lowest in ωB97M-V, which is the main method. ωB97M(2) is a double hybrid.", "CCSD(T)": "On restricted Hartree–Fock orbitals, in x2c-TZVPPall, plus MP2's change on going to x2c-QZVPPall with added diffuse functions. Hf to Hg instead have cc-pwCVTZ-PP and cc-pwCVQZ-PP, with core potentials. The valence is correlated, with any shells just under it, and the rest is frozen. It isn't extrapolated to a complete basis.", "thermal_terms": "An ideal gas at 1 bar, of rigid rotors with PBE0-D3(BJ)'s unscaled harmonic vibrations. The entropy of modes under about 100 cm⁻¹ is damped by Grimme's formula. Only one conformer counts, so entropies and free energies of floppy molecules are rough. All the methods share these terms, and the spin–orbit shift.", "charges_and_bond_orders": "Intrinsic charges and spin populations come from the DFT code's own form of intrinsic atomic orbitals, and bond orders are Wiberg–Mayer indices in similar orbitals.", "spin_orbit_coupling": "Only degenerate radicals' first-order lowering is counted, from their PBE0 orbitals, or for a free atom from the DFT code's built-in PBE atom."}, "check_against_measurements": "This reaction counts as unchecked, as the check had too few cases like it. On 36 measured main-group bond enthalpies (nearly all to H, halogens or alkyls, and none of them to Ga or In), ωB97M-V is off by a mean of 10 kJ/mol (3.1%), and passes the marks that were set beforehand.", "check_of_the_search": "Of 139 random reactions that were searched again, with 2.5 times the effort and other random starts, 0 of 263 species and 2 of 32 saddles came out over 4 kJ/mol lower. The largest fall in a barrier was 41 kJ/mol (13%). The reaction enthalpies moved by a mean of 0.1 kJ/mol (0.04%). That leaves out 1 whose repeat hadn't ended.", "products_less_reactants": {"enthalpy_at_298_K_kJ_per_mol": {"ωB97M-V": 433.7, "PBE0-D3(BJ)": 420.2, "r²SCAN-D4": 407.1, "ωB97M(2)": 432.4, "CCSD(T)": 424.3}, "agreement": "The 5 values agree on its sign. They span 27 kJ/mol, or 6% of ωB97M-V's.", "its_parts_kJ_per_mol": {"ωB97M-V electronic energy": 445.7, "spin–orbit shift": -2.2, "PBE0-D3(BJ) zero-point energy": -12.2, "heating to 298 K": 2.4}, "PBE0-D3(BJ)_entropy_at_298_K_J_per_mol_K": 186, "ωB97M-V_Gibbs_energy_at_1_bar_kJ_per_mol": {"298 K": 378, "500 K": 339, "700 K": 301}, "D3(BJ)_dispersion's_part_of_PBE0's_value_kJ_per_mol": 14.5}, "the_broken_bond_in_PBE0-D3(BJ)": {"ligand": "StBu", "distances_Å": {"B–S": 1.774}, "bond_order": 1.37, "relaxed_force_constant_N_per_m": 352, "ligand's_intrinsic_charge_e": 0.14, "ligand's_Bader_charge_e": -0.52, "electronic_energy_to_part_the_unrelaxed_fragments_kJ_per_mol": 440, "their_relaxation_afterwards_kJ_per_mol": {"the rest": -7, "the ligand": -2}}, "ceilings_on_the_rate": {"method": "A rough ceiling, as no path was searched: the equilibrium constant, times the rate at which the two products would rejoin if every collision of hard spheres 5 Å across did so, and at most kT/h. A barrier to rejoining, a change of spin or the need to line up makes the real rate lower, perhaps by powers of ten. It's the forward rate alone, in the high-pressure limit, so a small molecule at a reactor's pressure can be far slower, and a surface far faster. The rates aren't checked against measurements, and an error of 10 kJ/mol changes one 8-fold at 300 °C. The methods share their entropies, whose error can be tenfold too, and isn't in the spread.", "200 °C": {"log10_of_the_rate_per_s": {"ωB97M-V": -28.2, "PBE0-D3(BJ)": -26.8, "r²SCAN-D4": -25.3, "ωB97M(2)": -28.1, "CCSD(T)": -27.2}, "spread_across_methods_in_powers_of_ten": 2.9, "in_ωB97M-V": {"set_by": "the products' parting", "ΔH_kJ_per_mol": 432, "log10_of_the_prefactor_of_exp(−ΔH/RT)_per_s": 19.5}}, "300 °C": {"log10_of_the_rate_per_s": {"ωB97M-V": -19.9, "PBE0-D3(BJ)": -18.7, "r²SCAN-D4": -17.5, "ωB97M(2)": -19.8, "CCSD(T)": -19.0}, "spread_across_methods_in_powers_of_ten": 2.4, "in_ωB97M-V": {"set_by": "the products' parting", "ΔH_kJ_per_mol": 431, "log10_of_the_prefactor_of_exp(−ΔH/RT)_per_s": 19.4}}, "400 °C": {"log10_of_the_rate_per_s": {"ωB97M-V": -14.0, "PBE0-D3(BJ)": -13.0, "r²SCAN-D4": -12.0, "ωB97M(2)": -13.9, "CCSD(T)": -13.3}, "spread_across_methods_in_powers_of_ten": 2.1, "in_ωB97M-V": {"set_by": "the products' parting", "ΔH_kJ_per_mol": 430, "log10_of_the_prefactor_of_exp(−ΔH/RT)_per_s": 19.4}}}, "species": [{"species": "BCl2(StBu)", "name": "(tert-butanethiolato)dichloroborane", "formula": "C4H9BCl2S", "spin": "singlet", "starts_relaxed": {"by the learned potential": 32, "by DFT, until clearly higher": 1}, "in_PBE0-D3(BJ)": {"bonds_to_the_centre": [{"ligand": "Cl", "count": 2, "distances_Å": {"B–Cl": 1.753}, "bond_order": 1.15, "relaxed_force_constant_N_per_m": 332, "ligand's_intrinsic_charge_e": -0.07}, {"ligand": "StBu", "count": 1, "distances_Å": {"B–S": 1.774}, "bond_order": 1.37, "relaxed_force_constant_N_per_m": 352, "ligand's_intrinsic_charge_e": 0.14}], "angles_degrees": {"Cl–B–Cl": [118], "Cl–B–S": [115, 128]}, "centre's_charge_e": {"intrinsic": 0.01, "Bader": 1.93}, "dipole_moment_D": 2.88, "highest_filled_level_eV": -7.66, "orbital_gap_eV": 6.52, "zero_point_energy_kJ_per_mol": 342.8, "entropy_at_298_K_J_per_mol_K": 415, "strongest_harmonic_infrared_bands_[cm⁻¹,km/mol]": [[917, 294], [995, 286], [1193, 54], [3050, 68], [3126, 42]], "atoms_Å": "B 0.000 0.000 0.000; Cl -1.146 1.138 -0.683; Cl -0.633 -1.260 1.048; C 2.010 2.684 -0.743; C 2.315 1.328 -1.358; C 1.702 1.178 -2.741; C 3.823 1.118 -1.432; S 1.758 -0.041 -0.239; H 2.452 2.771 0.250; H 2.439 3.466 -1.377; H 0.940 2.863 -0.665; H 1.923 0.197 -3.161; H 2.129 1.937 -3.403; H 0.623 1.315 -2.723; H 4.258 1.886 -2.076; H 4.069 0.141 -1.851; H 4.285 1.197 -0.447"}}, {"species": "BCl2", "name": "boron dichloride", "formula": "BCl2", "spin": "doublet", "⟨S²⟩_in_ωB97M-V": 0.752, "starts_relaxed": {"by the learned potential": 8, "by DFT, until clearly higher": 3}, "in_PBE0-D3(BJ)": {"bonds_to_the_centre": [{"ligand": "Cl", "count": 2, "distances_Å": {"B–Cl": 1.719}, "bond_order": 1.35, "relaxed_force_constant_N_per_m": 373, "ligand's_intrinsic_charge_e": -0.01}], "angles_degrees": {"Cl–B–Cl": [125]}, "centre's_charge_e": {"intrinsic": 0.02, "Bader": 1.42}, "centre's_intrinsic_spin_population": 0.88, "dipole_moment_D": 0.28, "highest_filled_level_eV": -6.45, "orbital_gap_eV": 4.4, "zero_point_energy_kJ_per_mol": 11.9, "entropy_at_298_K_J_per_mol_K": 270, "strongest_harmonic_infrared_bands_[cm⁻¹,km/mol]": [[282, 1], [703, 19], [1008, 388]], "atoms_Å": "B 0.000 0.000 0.000; Cl -1.614 -0.338 0.486; Cl 0.955 -0.980 -1.041"}}, {"species": "StBu", "name": "tert-butanethiyl radical", "formula": "C4H9S", "smiles": "CC(C)(C)[S]", "spin": "doublet", "⟨S²⟩_in_ωB97M-V": 0.753}], "run_times": ["search over shapes, conformers and spins, with the learned potential OrbMol-v2, 3 runs (3 to 17 atoms): 9 to 91 s each on 4 vCPUs (AMD EPYC, Intel Xeon).", "PBE0-D3(BJ) relaxations and vibrations, in the DFT code (17 atoms): 128 s on 8 vCPUs (AMD EPYC).", "single points in four functionals, with PBE0's charges and bond orders, in the DFT code (17 atoms): 93 s on 8 vCPUs (AMD EPYC).", "PBE0-D3(BJ) relaxations and vibrations, in the DFT code, 2 runs (3 to 14 atoms): 58 to 130 s each on 4 vCPUs (AMD EPYC, Intel Xeon).", "single points in four functionals, with PBE0's charges and bond orders, in the DFT code, 2 runs (3 to 14 atoms): 13 to 138 s each on 4 vCPUs (AMD EPYC).", "CCSD(T) in a triple-zeta basis, and MP2 in a quadruple-zeta one, in the DFT code, 2 runs (14 to 17 atoms): 235 to 287 s each on 16 vCPUs (AMD EPYC).", "CCSD(T) in a triple-zeta basis, and MP2 in a quadruple-zeta one, in the DFT code (3 atoms): 8 s on 4 vCPUs (AMD EPYC).", "PBE0-D3(BJ) single points of the two unrelaxed fragments, in the DFT code (14 atoms): 14 s on 4 vCPUs (AMD EPYC)."]}